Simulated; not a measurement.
{"formula": "BaCrN3", "space_group": "Cmcm", "property": "magnetic ground state among collinear orders", "method": {"name": "r²SCAN", "program": "dft", "known_error": "On metals of V to Ni other than oxides and halides in our tests, it told rightly whether a magnet has a net moment or is an antiferromagnet in 82 of 96, made strong magnets' net moments 14% too large on average, and gave moments to 13 of 22 that have no magnetic order. Its competing phases and elements may have used any of our builds. Put on one zero, their energies agreed within 0.13 meV per atom in nine of ten, but about one magnetic run in fifty ended in another state."}, "notes": ["The moments are spins alone, and a site's is that within a sphere whose radius is about 0.4 of its atom's shortest bond.", "A label such as N1 counts that element's sites, in the structure's order.", "The polarisation is averaged over about 0.1 eV.", "Moments that are too large can reverse the polarisation's sign, as they do in iron.", "In our tests r²SCAN made most magnetic metals' net moments too large, a few by over half. A weak moment can be several times too large, and even a large one may not be real."], "caution": "Some of these results are doubtful; see the notes after them.", "values": {"magnetic_order": "ferromagnetic", "kind_of_order_is_decided_in_this_method": false, "net_moment_μB_per_formula_unit": 1.01, "magnetisation_T": 0.15, "site_moments_μB": {"Cr": 1.17, "N1": -0.18, "N2": -0.1}, "spin_polarisation_at_fermi_level_percent": 81, "list_of_orders": [{"order": "parallel spins", "energy_meV_per_magnetic_atom": 0}, {"order": "spins opposed in none of the Cr–Cr pairs at 3.57 Å, all at 5.49 Å and all at 6.66 Å", "energy_meV_per_magnetic_atom": 1.9}, {"order": "spins opposed in half of the Cr–Cr pairs at 3.57 Å, half at 5.49 Å and all at 6.66 Å (0.9 μB on Cr)", "energy_meV_per_magnetic_atom": 88}, {"order": "spins opposed in half of the Cr–Cr pairs at 3.57 Å, half at 5.49 Å and none at 6.66 Å (0.9 μB on Cr)", "energy_meV_per_magnetic_atom": 89}, {"order": "spins opposed in all of the Cr–Cr pairs at 3.57 Å, none at 5.49 Å and all at 6.66 Å (0.7 μB on Cr)", "energy_meV_per_magnetic_atom": 139}]}, "structure": {"cell": {"a": 4.208, "b": 12.636, "c": 5.726}, "sites": [["Ba", "4c", 0, 0.3657, 0.25], ["Cr", "4c", 0, 0.0842, 0.25], ["N", "4a", 0, 0, 0], ["N", "8g", 0.1533, 0.671, 0.25]], "relaxed_in": "r²SCAN", "starting_structure": "a calculated one from the Open Quantum Materials Database"}, "ground_state": {"method": "r²SCAN", "program": "dft", "energy_above_hull_meV_per_atom": 61}, "notes_on_the_results": {"notes": ["By their coarse meshes of k-points, the list's energies can be several meV off.", "Another structure of this formula, one from Alexandria in space group P2_1/m, lies 11 meV per atom below the crystal.", "The magnetic order is undecided, since the lowest states are too close to rank with confidence. One of them has opposed spins and no net moment, and the values are for another. The pairs that N bridges at over 140° are Cr–N–Cr at 3.57 Å (180°).", "This is the lowest state found from 15 collinear starts. The list's distances and energies, per Cr, are from rougher runs with fewer k-points, on the structure relaxed from parallel spins. With the full k-points, and relaxed only where that promised a gain, the best other state lies 2.3 meV per Cr higher. The list leaves out further states, from +141 up.", "It isn't a half-metal: the minority spin has a gap of 0.35 eV, but the Fermi level lies 0.11 eV below it.", "The ground state's bands, in r²SCAN, touch or overlap only slightly, and that functional can close a real gap."]}}